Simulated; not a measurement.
{"formula": "Al4Sb3As", "space_group": "P-43m", "property": "refractive index and optical absorption", "method": {"name": "r²SCAN+rVV10 by independent particles, moved to HSE06's gap, without excitons, local fields, phonons or spin–orbit coupling", "program": "dft", "known_error": "In our tests on 54 crystals with direct gaps over 1.2 eV, it missed the refractive index measured below the gap by 3% on average, while Abbe numbers were about a quarter too high, and absorption near the edge was often only half the measured."}, "notes": ["The onsets share the error of HSE06's gap. In our tests on 150 semiconductors to which it gave 1 to 4 eV, HSE06 missed the measured gap by 0.3 eV on average, and was up to about 1 eV too narrow in ionic ones.", "The remaining notes are on the crystal's structure and ground state.", "Without spin–orbit coupling, a narrow gap in r²SCAN+rVV10 of a compound of Sb, Te, Hg or Tl can be too wide as well as too narrow.", "With spin–orbit coupling a gap in r²SCAN+rVV10 is usually too narrow, so it needn't be nearer the real one than the gap without."], "caution": "Some of these results are doubtful; see the notes after them.", "structure": {"cell": {"a": 6.035}, "sites": [["Al", "4e", 0.2402, 0.2402, 0.2402], ["Sb", "3c", 0, 0.5, 0.5], ["As", "1a", 0, 0, 0]], "relaxed_in": "r²SCAN+rVV10", "starting_structure": "an ordered model of a disordered alloy, made by putting other elements into a structure from the Materials Project or the Crystallography Open Database and relaxing it with the learned potential PET-OMat"}, "values": {"refractive_index_at_long_wavelengths": 3.09, "electronic_permittivity": 9.53, "refractive_index_at_589_nm": 3.5, "abbe_number": null, "onset_of_direct_absorption_at_1_per_μm_eV": 1.74, "onset_above_band_gap_eV": 0.31, "onset_of_direct_absorption_at_10_per_μm_eV": 2.8, "direct_absorption_at_589_nm_per_μm": 1.2, "efficiency_of_an_ideal_solar_cell_0.5_μm_thick_by_direct_absorption_percent": 20.0}, "ground_state": {"method": "r²SCAN+rVV10", "program": "dft", "energy_above_hull_meV_per_atom": 25, "magnetic_order": "none"}, "notes_on_the_results": {"notes": ["Every transition is moved up by 0.30 eV, which makes the least direct gap 1.57 eV, as in HSE06. The band gap in HSE06 is 1.42 eV, and without phonons nothing is absorbed between the two.", "The transition across r²SCAN+rVV10's least direct gap, at Γ, is allowed: its Kane energy 2|p|²/m is 3.05 eV, as a mean over polarisations. That is summed over the 3 transitions within about 0.03 eV of the lowest.", "Up to 9 eV, the mean ε₂, smoothed, has a peak of 34 at 4.3 eV.", "Light of 589 nm lies above the direct gap, so the index there is the real part of a complex one, which we haven't tested and which can change fast with the wavelength. The index rises by 0.4259 from 656 to 486 nm, for an Abbe number of 5.9, which doesn't count, since the crystal absorbs at or near those wavelengths.", "Sunlight (AM1.5G) offers 31.9 mA/cm² above the band gap of 1.42 eV, of which a film 500 nm thick on a mirror, with no reflection at its front, absorbs 19.5 by direct transitions. With only the radiative loss of a perfect absorber with that gap, a film's efficiency would be 20.0%.", "Spin–orbit coupling, which is left out, narrows the least direct gap by 0.20 eV, and may move the onsets by as much. The absorption at 589 nm could then be much stronger."]}, "run_times": {"this_property": ["HSE06 single point with band energies (8 atoms, 5×5×5 k-mesh, bands at 1 k-point): 19 s on 16 vCPUs (AMD EPYC).", "r²SCAN+rVV10 single point with independent-particle optics, 2 runs (8 atoms, 5×5×5 k-mesh): 11 s (1 k-point for the optics, 13 empty bands) and 49 s (40 empty bands) on 4 vCPUs (AMD EPYC).", "Together these used 9.1 vCPU-minutes."]}}